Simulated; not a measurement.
{"formula": "Ni(BF4)F", "space_group": "C2/c", "property": "infrared spectrum", "method": {"name": "r²SCAN+U (U = 2.4 eV on Ni), from the harmonic vibrations at Γ and the Born charges, with those charges from Berry phases, and with the electronic permittivity in HSE06", "program": "dft", "known_error": "In our tests of r²SCAN on 200 measured infrared and Raman lines of 41 crystals, half of the frequencies were within 1.6% and nine in ten within 7%, soft ones worst, but no intensity was compared with a measurement; none of those tests was on a magnet."}, "notes": ["In our tests HSE06's electronic permittivity was 5% below the measured one in MnO, and 7 to 25% below PBEsol+U's in four oxides.", "By symmetry, the optical modes are 8Ag + 10Bg, seen in Raman spectra alone; and 10Au + 11Bu, seen in infrared spectra alone.", "Only a few kinds of bond are examined in naming a mode's motion, so it may also stretch others.", "The lines are at their harmonic, transverse frequencies. Stability away from Γ wasn't calculated. Intensities are areas, averaged over directions and for a mole of the formula as it's written. A relative one has the largest as 100, and is null where symmetry forbids the line. Brackets give the direction of the field that is absorbed. Only the main shares of the kinetic energy are given.", "The remaining notes are on the crystal's structure and ground state.", "In our tests on five chlorides and bromides, the gap in r²SCAN with a U was up to 1.5 eV too narrow. We have tested no fluoride, whose gap may be several eV too narrow.", "r²SCAN+U can choose the wrong magnetic order, or give one to a crystal that really has none."], "caution": "Some of these results are doubtful; see the notes after them.", "structure": {"cell": {"a": 7.348, "b": 7.046, "c": 7.194, "beta": 119.56}, "sites": [["Ni", "4a", 0, 0, 0], ["B", "4e", 0, 0.3945, 0.25], ["F", "4e", 0, 0.9109, 0.25], ["F", "8f", 0.0101, 0.2806, 0.4151], ["F", "8f", 0.177, 0.4895, 0.8315]], "relaxed_in": "r²SCAN+U (U = 2.4 eV on Ni)", "starting_structure": "a calculated one from the Alexandria database"}, "values": {"infrared_active_lines": 21, "strongest_line_cm-1": 1051, "its_intensity_km_per_mol": 839, "total_intensity_km_per_mol": 2844, "highest_polar_longitudinal_frequency_cm-1": 1175, "lines": [{"frequency_cm-1": 53, "symmetry": "Bg", "relative_intensity": null, "raman_active": true, "kinetic_energy": "F 96%"}, {"frequency_cm-1": 78, "symmetry": "Au (∥ b)", "relative_intensity": 0, "raman_active": false, "kinetic_energy": "F 99%", "motion": "turns BF₄ groups"}, {"frequency_cm-1": 86, "symmetry": "Bg", "relative_intensity": null, "raman_active": true, "kinetic_energy": "F 94%", "motion": "shifts BF₄ groups"}, {"frequency_cm-1": 91, "symmetry": "Ag", "relative_intensity": null, "raman_active": true, "kinetic_energy": "F 100%", "motion": "turns BF₄ groups"}, {"frequency_cm-1": 99, "symmetry": "Bu (⊥ b)", "relative_intensity": 0, "raman_active": false, "kinetic_energy": "F 75%, Ni 23%", "motion": "turns BF₄ groups"}, {"frequency_cm-1": 126, "symmetry": "Bu (⊥ b)", "relative_intensity": 0, "raman_active": false, "kinetic_energy": "F 69%, Ni 31%", "motion": "turns BF₄ groups"}, {"frequency_cm-1": 137, "symmetry": "Bg", "relative_intensity": null, "raman_active": true, "kinetic_energy": "F 95%", "motion": "turns BF₄ groups"}, {"frequency_cm-1": 155, "symmetry": "Bu (⊥ b)", "relative_intensity": 2, "raman_active": false, "kinetic_energy": "F 55%, Ni 40%"}, {"frequency_cm-1": 168, "symmetry": "Ag", "relative_intensity": null, "raman_active": true, "kinetic_energy": "F 89%", "motion": "shifts BF₄ groups"}, {"frequency_cm-1": 189, "symmetry": "Au (∥ b)", "relative_intensity": 2, "raman_active": false, "kinetic_energy": "Ni 86%"}, {"frequency_cm-1": 192, "symmetry": "Bg", "relative_intensity": null, "raman_active": true, "kinetic_energy": "F 98%"}, {"frequency_cm-1": 195, "symmetry": "Au (∥ b)", "relative_intensity": 1, "raman_active": false, "kinetic_energy": "F 64%, Ni 33%"}, {"frequency_cm-1": 205, "symmetry": "Bu (⊥ b)", "relative_intensity": 7, "raman_active": false, "kinetic_energy": "F 83%, Ni 17%"}, {"frequency_cm-1": 222, "symmetry": "Bu (⊥ b)", "relative_intensity": 4, "raman_active": false, "kinetic_energy": "Ni 54%, F 46%", "motion": "stretches Ni–F"}, {"frequency_cm-1": 231, "symmetry": "Bg", "relative_intensity": null, "raman_active": true, "kinetic_energy": "F 95%", "motion": "stretches Ni–F"}, {"frequency_cm-1": 251, "symmetry": "Au (∥ b)", "relative_intensity": 9, "raman_active": false, "kinetic_energy": "Ni 70%, F 27%", "motion": "stretches Ni–F"}, {"frequency_cm-1": 252, "symmetry": "Ag", "relative_intensity": null, "raman_active": true, "kinetic_energy": "F 99%"}, {"frequency_cm-1": 280, "symmetry": "Bu (⊥ b)", "relative_intensity": 12, "raman_active": false, "kinetic_energy": "F 61%, Ni 38%", "motion": "stretches Ni–F"}, {"frequency_cm-1": 336, "symmetry": "Ag", "relative_intensity": null, "raman_active": true, "kinetic_energy": "F 100%", "motion": "bends BF₄ groups"}, {"frequency_cm-1": 340, "symmetry": "Au (∥ b)", "relative_intensity": 0, "raman_active": false, "kinetic_energy": "F 99%", "motion": "bends BF₄ groups"}, {"frequency_cm-1": 380, "symmetry": "Ag", "relative_intensity": null, "raman_active": true, "kinetic_energy": "F 100%", "motion": "bends BF₄ groups"}, {"frequency_cm-1": 392, "symmetry": "Au (∥ b)", "relative_intensity": 0, "raman_active": false, "kinetic_energy": "F 89%", "motion": "bends BF₄ groups"}, {"frequency_cm-1": 407, "symmetry": "Au (∥ b)", "relative_intensity": 5, "raman_active": false, "kinetic_energy": "Ni 60%, F 40%", "motion": "stretches Ni–F"}, {"frequency_cm-1": 509, "symmetry": "Bg", "relative_intensity": null, "raman_active": true, "kinetic_energy": "F 93%", "motion": "bends BF₄ groups"}, {"frequency_cm-1": 511, "symmetry": "Bu (⊥ b)", "relative_intensity": 0, "raman_active": false, "kinetic_energy": "F 89%", "motion": "bends BF₄ groups"}, {"frequency_cm-1": 525, "symmetry": "Bg", "relative_intensity": null, "raman_active": true, "kinetic_energy": "F 96%", "motion": "bends BF₄ groups"}, {"frequency_cm-1": 538, "symmetry": "Bu (⊥ b)", "relative_intensity": 0, "raman_active": false, "kinetic_energy": "F 89%", "motion": "bends BF₄ groups"}, {"frequency_cm-1": 540, "symmetry": "Ag", "relative_intensity": null, "raman_active": true, "kinetic_energy": "F 93%", "motion": "bends BF₄ groups"}, {"frequency_cm-1": 543, "symmetry": "Au (∥ b)", "relative_intensity": 0, "raman_active": false, "kinetic_energy": "F 91%", "motion": "bends BF₄ groups"}, {"frequency_cm-1": 567, "symmetry": "Bg", "relative_intensity": null, "raman_active": true, "kinetic_energy": "F 92%", "motion": "stretches Ni–F"}, {"frequency_cm-1": 578, "symmetry": "Bu (⊥ b)", "relative_intensity": 28, "raman_active": false, "kinetic_energy": "F 76%, Ni 23%", "motion": "stretches Ni–F"}, {"frequency_cm-1": 796, "symmetry": "Au (∥ b)", "relative_intensity": 1, "raman_active": false, "kinetic_energy": "F 99%", "motion": "stretches B–F symmetrically"}, {"frequency_cm-1": 800, "symmetry": "Ag", "relative_intensity": null, "raman_active": true, "kinetic_energy": "F 100%", "motion": "stretches B–F symmetrically"}, {"frequency_cm-1": 998, "symmetry": "Bu (⊥ b)", "relative_intensity": 79, "raman_active": false, "kinetic_energy": "B 79%, F 21%", "motion": "stretches B–F antisymmetrically"}, {"frequency_cm-1": 1016, "symmetry": "Ag", "relative_intensity": null, "raman_active": true, "kinetic_energy": "B 80%, F 20%", "motion": "stretches B–F antisymmetrically"}, {"frequency_cm-1": 1020, "symmetry": "Bg", "relative_intensity": null, "raman_active": true, "kinetic_energy": "B 80%, F 20%", "motion": "stretches B–F antisymmetrically"}, {"frequency_cm-1": 1037, "symmetry": "Au (∥ b)", "relative_intensity": 88, "raman_active": false, "kinetic_energy": "B 80%, F 20%", "motion": "stretches B–F antisymmetrically"}, {"frequency_cm-1": 1051, "symmetry": "Bu (⊥ b)", "relative_intensity": 100, "raman_active": false, "kinetic_energy": "B 80%, F 19%", "motion": "stretches B–F antisymmetrically"}, {"frequency_cm-1": 1091, "symmetry": "Bg", "relative_intensity": null, "raman_active": true, "kinetic_energy": "B 79%, F 21%", "motion": "stretches B–F antisymmetrically"}]}, "ground_state": {"method": "r²SCAN+U", "program": "dft", "energy_above_hull_meV_per_atom": 0, "magnetic_order": "antiferromagnetic"}, "notes_on_the_results": {"notes": ["The second strongest line, at 1037 cm⁻¹, is 88% as strong as the strongest, so a small error could make them change places.", "The Born charges, as means over directions and each element's atoms, are 2.16 for Ni, 2.52 for B and −0.94 for F. A line's dipole needn't follow from the mean Born charges, since their principal values run from −1.73 to −0.51 for F."]}, "run_times": {"this_property": ["r²SCAN+U finite-difference Γ-point phonons with their ground state (14 atoms, 60 k-points, spin-polarised): 3.4 min on 16 vCPUs (AMD EPYC).", "r²SCAN+U single point with Berry-phase polarisation, 22 runs (14 atoms, 5×5×5 k-mesh, spin-polarised): 13 to 27 s each on 16 vCPUs, summing to 7.4 min.", "HSE06 single point (14 atoms, 18 k-points, spin-polarised): 16 s on 16 vCPUs (AMD EPYC).", "HSE06 DFPT permittivity and Born charges with their ground state (14 atoms, 18 k-points, further k-points of its own for the field's response, spin-polarised): 2.8 min on 16 vCPUs (AMD EPYC).", "Together these used 3.7 vCPU-hours."]}}